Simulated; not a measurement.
{"formula": "CaTiSiO5", "space_group": "C2/c", "property": "orbital make-up of the electronic states", "method": {"name": "r²SCAN, with Löwdin's projections of the states", "program": "our DFT code", "known_error": "In our tests on 61 crystals, our DFT code and VASP agreed within 0.05 eV on a centre and 1 point on a share nine times in ten, but another choice of orbitals often changes a share by 10 to 60% of itself, and typically moves a centre by 0.1 eV, or by 0.3 for an early metal's d and 0.7 for a metal's p."}, "notes": ["Our DFT code projects the states on free atoms' orbitals, made orthogonal by Löwdin's method, and our own script averages over energy, so counts and shares are approximate.", "A shell's centre is the mean energy of the middle 80% of its filled states, over all its element's atoms, and its marks are the means around their 10% and 90% points. Its count includes its share of the bonds, so a formally empty shell has one too.", "What a shell has below the lowest energy that is counted, as in the 2s bands of N, O and F, is left out, so its count can be short.", "Energies are from the valence-band top, and states are counted down to −12 eV. A shell may have gaps between its marks, so its centre is a mean and needn't be a level. Weight in a distant band can pull a mark far out, and the centre too.", "The shares of the highest filled and the lowest empty state are means over any states that are degenerate with them. Those within 0.3 eV can differ, since a flatter band nearby can outweigh that state.", "The rest of the states lies in shells that aren't named, such as most elements' outer s, or in no orbital, as between the atoms. Most metals' empty p shells aren't projected on, so their neighbours' counts and shares take in part of that weight.", "The empty d shell of Ca is projected on for the shares, and not for the counts.", "The d shell of Ca is wide enough to take in part of the neighbours' states, so its weight in the filled states can be too high.", "The remaining notes are on the crystal's structure and ground state.", "A measured crystal that otherwise matches it is reported with a distortion to a lower symmetry, which the calculated one lacks.", "In a wide-gap oxide of Ti, V, Nb, Ta, Mo or W, the gap in r²SCAN is typically 0 to 15% below the measured edge of absorption, by our tests."], "values": {"filled_shells": {"Ti 3d": {"electrons_per_atom": 1.9, "centre_eV": -3.04, "lower_mark_eV": -4.9, "upper_mark_eV": -1.1}, "Si 3p": {"electrons_per_atom": 0.9, "centre_eV": -4.0, "lower_mark_eV": -4.7, "upper_mark_eV": -1.9}, "O 2p": {"electrons_per_atom": 5.1, "centre_eV": -2.25, "lower_mark_eV": -4.8, "upper_mark_eV": -0.5}}, "shares_within_0.3_eV_of_the_valence_band_top_percent": {"O 2p": 95, "Ti 3d": 2, "Ca 3d": 1, "the rest": 2}, "shares_within_0.3_eV_of_the_conduction_band_bottom_percent": {"Ti 3d": 88, "O 2p": 8, "Si 3p": 1, "Ca 3d": 1, "the rest": 2}, "shares_of_the_highest_filled_state_percent": {"O 2p": 95, "Ti 3d": 3, "Ca 3d": 1, "the rest": 1}, "shares_of_the_lowest_empty_state_percent": {"Ti 3d": 89, "O 2p": 6, "Ca 3d": 1, "the rest": 3}}, "structure": {"cell": {"a": 6.574, "b": 8.698, "c": 7.038, "beta": 113.81}, "sites": [["Ca", "4e", 0, 0.3296, 0.25], ["Ti", "4a", 0, 0, 0], ["Si", "4e", 0, 0.681, 0.25], ["O", "4e", 0, 0.0702, 0.25], ["O", "8f", 0.1013, 0.2125, 0.6169], ["O", "8f", 0.1853, 0.4352, 0.9102]], "relaxed_in": "r²SCAN", "starting_structure": "a measured one from the Crystallography Open Database"}, "ground_state": {"method": "r²SCAN", "program": "our DFT code", "energy_above_hull_meV_per_atom": 0, "magnetic_order": "none"}, "notes_on_the_results": {"notes": ["The remaining notes are on the crystal's structure and ground state.", "The crystal's relaxation began in space group P2_1/c with 32 atoms in the primitive cell, and ended within 0.03 Å of the higher symmetry of space group C2/c."]}, "run_times": {"this_property": ["Our DFT code, r²SCAN single point with density of states, 2 runs (16 atoms, 100 k-points, 1,089-point k-mesh for the density of states): 19 to 20 s each on 16 vCPUs (AMD EPYC).", "Of these, the runs added for the analysis of the shells (methods run: r²SCAN) used 5.3 vCPU-minutes.", "Of these, the runs added for the analysis of the band edges (methods run: r²SCAN) used 5.1 vCPU-minutes.", "A calculation may also rest on runs that weren't added for it."]}}